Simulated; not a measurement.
{"formula": "La2Pd2AsPO2", "space_group": "P4mm", "property": "lattice thermal conductivity", "of": {"temperature_K": 300}, "method": {"name": "the phonons' Boltzmann equation with three-phonon, four-phonon and isotope scattering but none by electrons, and wave-like tunnelling between branches, on forces from r²SCAN", "program": "The DFT code, phono3py 4.13 and FourPhonon 1.3, with our own scripts for the force constants", "known_error": "In our test on six metals, against the lattice's part in published calculations that have the electrons' scattering, three came within 15% and three were about 2 to 4 times too high, and four carbides and nitrides that we checked for their high values were 4 to 9 times too high."}, "notes": ["As and P are ordered here on sites with like surroundings, over which a real sample may mix them at random. The conductivity is the ordered model's. Scattering by disorder is left out, so the disordered alloy's may be several times lower, above all where it mixes unlike masses.", "The conductivity is a mean over directions, for the perfect lattice as it is at 0 K, whether or not that survives to this temperature.", "The force constants were fitted to the forces in 140 randomly displaced supercells, without the long-range forces of Born charges, which need a gap.", "In r²SCAN the crystal has no gap, or one of under 0.1 eV. Heat that electrons carry, which is most of a good metal's, is left out, and so is their scattering of phonons. In our test, InAs, InSb and black phosphorus, whose calculated gaps are under 0.1 eV, came within 13% of their measured conductivities. Cu, TiC and θ-TaN came within 15% of the lattice's part in published calculations that have that scattering, but W was 4 times as high. Al was about 2 to 3.5 times as high as published even without it. TiN, HfN, TaC and NbC, which were checked for their high values, were 4 to 9 times as high as published lattice parts.", "The strongest bonds set the cubic forces' share, which says little of a loosely held atom.", "The carriers' medians are weighted by the heat that each mode carries, and that of the free path needn't be the product of the other two. These medians follow whichever modes still carry the heat, so more scattering can raise them.", "The carriers' speed along a direction is only its part that way, and the figures that name no direction are of the mean.", "Branches are counted from the lowest at each wavevector.", "The phonons' mesh has 1,183 wavevectors, and a listed mode's share of the heat is that of all its equivalent wavevectors together. The modes nearest Γ also stand for the longer waves that the mesh misses, so their shares, and those of the lowest frequencies, depend on the mesh. The four-phonon rates are sampled at random, so the lifetime and share of a mode that is scattered mostly that way can be far off.", "Tunnelling between branches is in the conductivity, and is left out of the shares of the heat and of the medians.", "An element's sites are numbered in the order in which the structure lists them.", "The heat capacity and the diffusivity too are the vibrations' alone.", "The supercells' electrons are smeared by 0.2 eV, which weakens any anomaly that comes from the Fermi surface.", "Wavevectors q are in the reciprocal axes of the conventional cell."], "structure": {"cell": {"a": 4.196, "c": 8.33}, "sites": [["La", "1a", 0, 0, 0], ["La", "1b", 0.5, 0.5, 0.2798], ["Pd", "2c", 0.5, 0, 0.6496], ["As", "1a", 0, 0, 0.4854], ["P", "1b", 0.5, 0.5, 0.7855], ["O", "2c", 0.5, 0, 0.14]], "relaxed_in": "r²SCAN", "starting_structure": "a calculated one from the Open Quantum Materials Database"}, "values": {"conductivity_W_per_m_K": 3.3, "conductivity_by_axis_W_per_m_K": {"a": 4.3, "b": 4.3, "c": 1.5}, "isotopically_pure_conductivity_W_per_m_K": 3.3, "conductivity_in_100_nm_grains_W_per_m_K": 2.6, "conductivity_by_axis_within_one_100_nm_grain_W_per_m_K": {"a": 3.4, "b": 3.4, "c": 0.88}, "frequency_below_which_heat_is_carried_in_100_nm_grains_cm-1": {"50%": 75, "90%": 344}, "percent_of_heat_by_the_lowest_three_branches_in_100_nm_grains": 46, "lattice_thermal_diffusivity_mm2_per_s": 1.6, "isochoric_heat_capacity_MJ_per_m3_K": 2.06, "heat_carriers": {"median_free_path_nm": 14, "median_speed_km_per_s": 2.2, "median_lifetime_ps": 8.0, "percent_of_heat_capacity_that_carries_half_the_heat": 2.3}, "heat_carriers_along_the_best_direction": {"median_speed_km_per_s": 1.7, "median_lifetime_ps": 6.7, "percent_of_heat_capacity_that_carries_half_the_heat": 2.2}, "heat_carriers_along_the_worst_direction": {"median_speed_km_per_s": 1.9, "median_lifetime_ps": 20, "percent_of_heat_capacity_that_carries_half_the_heat": 0.16}, "frequency_below_which_heat_is_carried_cm-1": {"50%": 57, "90%": 332}, "percent_of_heat_by_frequency_cm-1": {"0 to 50": 45, "50 to 100": 27, "100 to 150": 6, "150 to 200": 2, "200 to 250": 1, "250 to 300": 2, "300 to 350": 11, "350 to 400": 3, "over 400": 3}, "percent_of_heat_by_branch": {"1": 17, "2": 15, "3": 25, "4": 4, "5": 5, "6": 2, "7 to 24": 32}, "modes_that_carry_the_most_heat": [{"branch": 3, "at": "q = (1/13, 0, 0)", "equivalent_wavevectors": 4, "frequency_cm-1": 30, "speed_km_per_s": 4.7, "lifetime_ps": 56, "percent_of_heat": 6.9}, {"branch": 3, "at": "q = (1/13, 0, 1/7)", "equivalent_wavevectors": 8, "frequency_cm-1": 36, "speed_km_per_s": 4.2, "lifetime_ps": 23, "percent_of_heat": 3.8}, {"branch": 3, "at": "q = (0, 0, 1/7)", "equivalent_wavevectors": 2, "frequency_cm-1": 21, "speed_km_per_s": 3.6, "lifetime_ps": 100, "percent_of_heat": 3.6}, {"branch": 2, "at": "q = (1/13, 1/13, 0)", "equivalent_wavevectors": 4, "frequency_cm-1": 25, "speed_km_per_s": 2.8, "lifetime_ps": 47, "percent_of_heat": 1.8}, {"branch": 1, "at": "q = (1/13, 0, 1/7)", "equivalent_wavevectors": 8, "frequency_cm-1": 18, "speed_km_per_s": 2.1, "lifetime_ps": 40, "percent_of_heat": 1.6}, {"branch": 3, "at": "q = (1/13, 1/13, 1/7)", "equivalent_wavevectors": 8, "frequency_cm-1": 45, "speed_km_per_s": 3.9, "lifetime_ps": 12, "percent_of_heat": 1.6}, {"branch": 3, "at": "q = (1/13, 1/13, 0)", "equivalent_wavevectors": 4, "frequency_cm-1": 40, "speed_km_per_s": 4.2, "lifetime_ps": 17, "percent_of_heat": 1.4}, {"branch": 2, "at": "q = (1/13, 1/13, 1/7)", "equivalent_wavevectors": 8, "frequency_cm-1": 27, "speed_km_per_s": 2.6, "lifetime_ps": 24, "percent_of_heat": 1.4}], "heat_capacity_weighted_anharmonic_linewidth_percent_of_frequency": 2.9, "cubic_forces_at_classical_thermal_displacements_percent_of_harmonic": 21, "four_phonon_percent_of_heat_carrying_phonons_scattering": 17, "tunnelling_percent_of_conductivity": 4}, "ground_state": {"method": "r²SCAN", "program": "dft", "energy_above_hull_meV_per_atom": 8, "magnetic_order": "none"}, "notes_on_the_results": {"notes": ["The conductivity would be 30% higher without four-phonon scattering, and 3% lower in the relaxation-time approximation.", "Our own correction for the longest sound waves, which phono3py's mesh samples poorly, gives 10% of the conductivity.", "The grains' walls are taken to scatter every phonon. The conductivity in grains includes 0.14 W/(m K) of tunnelling, which was calculated again with the walls' scattering added to the modes' widths. The values by axis within one grain include tunnelling.", "Tunnelling isn't calculated again for the mean values without four-phonon scattering and with one isotope of each element, but is held at 0.14 W/(m K).", "By the fitted force constants, the lowest optical mode at Γ is 59 cm⁻¹, moving the atoms mostly perpendicular to c, with 44% of its kinetic energy on La (24% on La1 and 19% on La2) and 43% on Pd; and the lowest mode of the waves that double the cell, at Z, is 39 cm⁻¹, moving the atoms mostly perpendicular to c, with 45% of its kinetic energy on La (25% on La2 and 20% on La1), 33% on Pd and 14% on As. Under 40 cm⁻¹ the fit can be off by tens of cm⁻¹, and can hide a weak instability. A mode can be low because its atoms are heavy, so these shares needn't show which atom is held most loosely.", "A separate calculation of its harmonic spectrum, by frozen waves, found no imaginary mode at its own wavevectors."]}, "run_times": {"this_property": ["Drawing of randomly displaced supercells: 1 s on 4 vCPUs (AMD EPYC).", "r²SCAN single point, 144 runs: from 13 s (24 atoms, 45 k-points) to 55 s (40 atoms, 4×4×4 k-mesh) on 16 vCPUs, summing to 55 min.", "phono3py and FourPhonon, phonon Boltzmann transport with three-phonon scattering and randomly sampled four-phonon processes, after a fit of force constants to given forces (8 atoms, 1,183 three-phonon q-points): 6.2 min on 16 vCPUs (AMD EPYC).", "Together these used 16 vCPU-hours."]}}